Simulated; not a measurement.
{"property": "core-level binding energies and their shifts (XPS)", "surface": "Ru(0001), with a quarter layer of O in hcp hollows (2×2)", "species": "SiMe3(NEt2) ((diethylamino)trimethylsilane), adsorbed whole. 2 of its H are each bonded to 1 Ru of the surface.", "structure_from": "r²SCAN+rVV10 in our DFT code relaxed it, after a search with a learned potential. It's the lowest structure found in which the adsorbate stays whole, and its reactions, which may lead lower, weren't searched for. In that functional it lies at -1.37 eV from the clean slab and the free adsorbate.", "series": ["Core levels after adsorption of trimethylsilyl compounds, Me3SiX, on Ru(0001), with a quarter layer of O in hcp hollows (2×2), changing the group X", "Core levels after adsorption of SiMe3(NEt2) on metals with adsorbed O, changing the metal, with its usual cover of O", "Core levels after adsorption of SiMe3(NEt2) on the metals, nitrides and oxides that meet in selective deposition, changing the surface", "Core levels after adsorption of SiMe3(NEt2) on Ru(0001), changing how the surface is ended"], "slab": "The slab was cut from the bulk crystal, with 4 atomic layers. The lowest 2 are held at the bulk's places. Here its cell has 64 Ru, 4 O, Si, 7 C, 19 H and N in all, on 1.01 nm², which makes 0.99 of the added species per nm².", "definition": "A binding energy is the energy that takes one electron out of that atom's core shell, with the other electrons relaxed and the nuclei held, as in the main line of an X-ray photoelectron spectrum (XPS). It counts from the Fermi level. For a shift from a gas, the clean face's work function is added. A shift is this line less the other, so that a positive one is a higher binding energy. Its initial-state part is the change in the depth of the shell's Kohn–Sham level without a hole, and its final-state part is the rest, which is negative where the hole is better screened. Satellites, multiplets and vibrations are left out.", "method": "Plane-wave PAW DFT in VASP 6.6.1, in r²SCAN, RPBE and PBEsol, all on that one structure, with a cutoff of 450 eV, real-space projectors, Gaussian smearing of 0.15 eV, a shifted 3×3 mesh, and the Coulomb kernel cut off across the vacuum. The PAW files are Ru, O, Si_GW, C, H and N_GW. Each energy is the difference of two self-consistent total energies, with and without the hole (ΔSCF). The hole is spherical and has no spin, and the rest of the core is frozen. The runs have no spin. The electron goes to the Fermi level. Our own classical correction, for a charge and its mirror image with the calculated dipole, takes out the repulsion of the hole's periodic images. Charges are Bader's, from critic2, and count the hole's own. They're only a rough guide to a shift, since a hole makes its atom's basin swell, and the border between two atoms of one element moves easily. So a species' gain of Bader electrons overstates what the hole draws from the slab, most of all where its atom is bonded to the surface. A bond here is a distance within about 0.4 Å of the sum of two covalent radii.", "scale": "The calculation gives only differences, so each functional is made to match one measured line of each element, which no shift depends on: Si 2p3/2 at 107.1 eV in SiH4 gas (our estimate from the 107.3 eV that Ozaki et al., 2016 give for Si 2p, which we take for the doublet's centre); N 1s at 405.52 eV in NH3 gas (as given by Jana and Herbert, 2023); C 1s at 290.84 eV in CH4 gas (as given by Wang and Chong, 2025); Ru 3d5/2 at 280 eV from the Fermi level in ruthenium (as given by the X-Ray Data Booklet).", "known_errors": "Our lab check was on faces of metals, clean and with atoms or small molecules. r²SCAN missed 19 measured shifts of the substrate's own top atoms by 0.07 eV on average, or 20% of their mean size (RPBE by 0.06 eV and PBEsol by 0.06 eV), and by 0.1 at most, and had the right sign in 15 of the 15 of 0.2 eV or more. It missed 34 binding energies by 0.20 eV on average, or 0.05% (RPBE by 0.26 eV and PBEsol by 0.27 eV), and by 0.7 at most. In a change of those from one species or surface to another it missed by 0.29 eV, or 23% of the changes' mean size. That met our own marks. It had no case like this one, with such a species on this sort of substrate, so these values' errors may be larger. On the molecules by which we chose the PAW files, r²SCAN's shifts differed on average from those of all-electron PySCF, whose whole core relaxes, by 0.18 eV for Si (7%; 6 molecules; 0.11 eV in the final-state part alone), 0.04 eV for N (1%; 8 molecules; 0.02 eV in the final-state part alone), 0.05 eV for C (1%; 10 molecules; 0.03 eV in the final-state part alone) and 0.34 eV for Ru (5%; 3 molecules; 0.07 eV in the final-state part alone). In tests on Al, Cu or Ru, a line moved by 0.02 eV on average and 0.07 at most with the holes twice as far apart, at the same coverage (6 holes, in PBEsol); by 0.01 eV on average and 0.02 at most with a finer k-mesh (6 holes, in PBEsol); by 0.04 eV on average and 0.14 at most with a cutoff of 600 eV and exact projectors (6 holes, in r²SCAN). At the top of a tall species the holes' distance moved one by 0.11 eV. No thicker slab of a metal was tested. No shift of a surface species from a free molecule was checked against measurements, and such a one also has the error of the face's vacuum level. The lines are for this coverage, and include the field of the species in the other cells. In three PBEsol tests outside metals, a quarter of the coverage moved a line by 0.14 to 0.37 eV, or 14 to 27% of the species' change to the vacuum level. A line also depends on its structure: bonds 0.02 Å shorter moved one molecule's Hf 4f by 0.22 eV.", "substrate": {"about": "Its own lines are of a hole in a supercell of 96 atoms of the bulk crystal, at the slab's calculated lattice. The scales' crystals have lattices of their own, so even a pure metal's line can differ a little from the one that sets its scale.", "binding_energy_eV": {"Ru 3d5/2": {"r²SCAN": 279.99, "RPBE": 280.0, "PBEsol": 279.99}}, "clean_face's_work_function_eV": {"r²SCAN": 5.21, "RPBE": 5.02, "PBEsol": 5.3}, "work_function_with_the_species_in_r²SCAN_eV": 4.12}, "lines": [{"line": "Si 2p3/2", "atom": "Si1", "which_is": "Si in SiMe3(NEt2), bonded to N and 3 C", "atoms_like_it_with_itself": 1, "bond_lengths_ang": {"N": [1.74], "C": [1.86, 1.87, 1.89]}, "height_over_the_clean_face's_outermost_heavy_atom_ang": 2.9, "doubt": "With a hole in every cell the work function is under 2 eV, so the species probably draws too many electrons. In one such test, putting the holes twice as far apart cut those by 30%, and the line by 0.11 eV.", "binding_energy_eV": {"r²SCAN": 100.46, "RPBE": 100.5, "PBEsol": 100.42}, "shifts": [{"from": "free SiMe3(NEt2)'s Si bonded to N and 3 C", "eV": {"r²SCAN": -0.08, "RPBE": -0.16, "PBEsol": -0.04}, "initial-state_part_in_r²SCAN_eV": 1.45, "final-state_part_in_r²SCAN_eV": -1.53}], "in_r²SCAN": {"bader_charge_without_and_with_the_hole_e": [2.86, 2.14], "species'_gain_of_bader_electrons_with_the_hole": 0.33, "correction_for_the_hole's_images_already_included_eV": -0.22}}, {"line": "N 1s", "atom": "N2", "which_is": "N in SiMe3(NEt2), bonded to 2 C and Si", "atoms_like_it_with_itself": 1, "bond_lengths_ang": {"C": [1.46, 1.46], "Si": [1.74]}, "height_over_the_clean_face's_outermost_heavy_atom_ang": 2.4, "doubt": "With a hole in every cell the work function is under 2 eV, so the species probably draws too many electrons. In one such test, putting the holes twice as far apart cut those by 30%, and the line by 0.11 eV.", "binding_energy_eV": {"r²SCAN": 398.02, "RPBE": 398.08, "PBEsol": 398.13}, "shifts": [{"from": "free SiMe3(NEt2)'s N bonded to 2 C and Si", "eV": {"r²SCAN": -0.15, "RPBE": -0.23, "PBEsol": -0.12}, "initial-state_part_in_r²SCAN_eV": 1.52, "final-state_part_in_r²SCAN_eV": -1.67}], "in_r²SCAN": {"bader_charge_without_and_with_the_hole_e": [-1.52, -1.33], "species'_gain_of_bader_electrons_with_the_hole": 0.31, "correction_for_the_hole's_images_already_included_eV": -0.19}}, {"line": "C 1s", "atom": "C3", "which_is": "C in SiMe3(NEt2), bonded to 3 H and Si", "atoms_like_it_with_itself": 2, "bond_lengths_ang": {"H": [1.09, 1.09, 1.09], "Si": [1.86]}, "height_over_the_clean_face's_outermost_heavy_atom_ang": 3.1, "doubt": "With a hole in every cell the work function is under 2 eV, so the species probably draws too many electrons. In one such test, putting the holes twice as far apart cut those by 30%, and the line by 0.11 eV.", "binding_energy_eV": {"r²SCAN": 284.23, "RPBE": 284.35, "PBEsol": 284.24}, "shifts": [{"from": "free SiMe3(NEt2)'s C bonded to 3 H and Si", "eV": {"r²SCAN": -0.14, "RPBE": -0.18, "PBEsol": -0.09}, "initial-state_part_in_r²SCAN_eV": 1.18, "final-state_part_in_r²SCAN_eV": -1.32}], "in_r²SCAN": {"bader_charge_without_and_with_the_hole_e": [-0.72, -1.39], "species'_gain_of_bader_electrons_with_the_hole": 0.3, "range_of_the_like_atoms'_initial-state_shifts_from_this_one_eV": [0.0, 0.05], "correction_for_the_hole's_images_already_included_eV": -0.25}}, {"line": "C 1s", "atom": "C4", "which_is": "C in SiMe3(NEt2), bonded to 3 H and Si", "atoms_like_it_with_itself": 1, "bond_lengths_ang": {"H": [1.09, 1.09, 1.12], "Si": [1.89]}, "height_over_the_clean_face's_outermost_heavy_atom_ang": 1.5, "binding_energy_eV": {"r²SCAN": 283.59, "RPBE": 283.64, "PBEsol": 283.61}, "shifts": [{"from": "free SiMe3(NEt2)'s C bonded to 3 H and Si", "eV": {"r²SCAN": -0.77, "RPBE": -0.89, "PBEsol": -0.72}, "initial-state_part_in_r²SCAN_eV": 1.69, "final-state_part_in_r²SCAN_eV": -2.46}], "in_r²SCAN": {"bader_charge_without_and_with_the_hole_e": [-0.74, -1.46], "species'_gain_of_bader_electrons_with_the_hole": 0.37, "correction_for_the_hole's_images_already_included_eV": -0.06}}, {"line": "C 1s", "atom": "C5", "which_is": "C in SiMe3(NEt2), bonded to 2 H, N and C", "atoms_like_it_with_itself": 2, "bond_lengths_ang": {"H": [1.1, 1.1], "N": [1.46], "C": [1.52]}, "height_over_the_clean_face's_outermost_heavy_atom_ang": 2.4, "binding_energy_eV": {"r²SCAN": 285.27, "RPBE": 285.3, "PBEsol": 285.23}, "shifts": [{"from": "free SiMe3(NEt2)'s C bonded to 2 H, N and C", "eV": {"r²SCAN": -0.64, "RPBE": -0.72, "PBEsol": -0.62}, "initial-state_part_in_r²SCAN_eV": 1.12, "final-state_part_in_r²SCAN_eV": -1.76}], "in_r²SCAN": {"bader_charge_without_and_with_the_hole_e": [0.41, -0.74], "species'_gain_of_bader_electrons_with_the_hole": 0.31, "range_of_the_like_atoms'_initial-state_shifts_from_this_one_eV": [0.0, 0.21], "correction_for_the_hole's_images_already_included_eV": -0.16}}, {"line": "C 1s", "atom": "C6", "which_is": "C in SiMe3(NEt2), bonded to 3 H and C", "atoms_like_it_with_itself": 1, "bond_lengths_ang": {"H": [1.09, 1.09, 1.09], "C": [1.52]}, "height_over_the_clean_face's_outermost_heavy_atom_ang": 3.6, "doubt": "With a hole in every cell the work function is under 2 eV, so the species probably draws too many electrons. In one such test, putting the holes twice as far apart cut those by 30%, and the line by 0.11 eV.", "binding_energy_eV": {"r²SCAN": 284.97, "RPBE": 285.09, "PBEsol": 284.95}, "shifts": [{"from": "free SiMe3(NEt2)'s C bonded to 3 H and C", "eV": {"r²SCAN": -0.07, "RPBE": -0.09, "PBEsol": -0.02}, "initial-state_part_in_r²SCAN_eV": 1.15, "final-state_part_in_r²SCAN_eV": -1.22}], "in_r²SCAN": {"bader_charge_without_and_with_the_hole_e": [0.01, -1.1], "species'_gain_of_bader_electrons_with_the_hole": 0.32, "correction_for_the_hole's_images_already_included_eV": -0.32}}, {"line": "C 1s", "atom": "C7", "which_is": "C in SiMe3(NEt2), bonded to 3 H and C", "atoms_like_it_with_itself": 1, "bond_lengths_ang": {"H": [1.09, 1.09, 1.12], "C": [1.53]}, "height_over_the_clean_face's_outermost_heavy_atom_ang": 1.7, "binding_energy_eV": {"r²SCAN": 284.22, "RPBE": 284.23, "PBEsol": 284.16}, "shifts": [{"from": "free SiMe3(NEt2)'s C bonded to 3 H and C", "eV": {"r²SCAN": -0.77, "RPBE": -0.92, "PBEsol": -0.77}, "initial-state_part_in_r²SCAN_eV": 1.69, "final-state_part_in_r²SCAN_eV": -2.46}], "in_r²SCAN": {"bader_charge_without_and_with_the_hole_e": [-0.02, -1.11], "species'_gain_of_bader_electrons_with_the_hole": 0.36, "correction_for_the_hole's_images_already_included_eV": -0.06}}, {"line": "Ru 3d5/2", "atom": "Ru8", "which_is": "surface Ru bonded to H and 9 Ru", "atoms_like_it_with_itself": 2, "bond_lengths_ang": {"H": [2.03], "Ru": "2.56 to 2.71"}, "height_over_the_clean_face's_outermost_heavy_atom_ang": -1.2, "binding_energy_eV": {"r²SCAN": 279.55, "RPBE": 279.57, "PBEsol": 279.6}, "shifts": [{"from": "the substrate's own line", "eV": {"r²SCAN": -0.45, "RPBE": -0.43, "PBEsol": -0.39}, "initial-state_part_in_r²SCAN_eV": -0.41, "final-state_part_in_r²SCAN_eV": -0.04}], "in_r²SCAN": {"bader_charge_without_and_with_the_hole_e": [0.01, -0.26], "correction_for_the_hole's_images_already_included_eV": 0.0}}], "agreement_of_the_functionals": {"shifts_whose_sign_they_agree_on": 5, "shifts_whose_sign_they_disagree_on": 0, "other_shifts_within_0.1_eV_of_zero_in_one_or_more": 3, "their_mean_span": "0.11 eV, or 28% of the shifts' mean size"}, "clean_face's_top_atoms'_binding_energies_in_r²SCAN_eV": ["Ru bonded to O and 9 Ru, 1.1 Å deep: 280.10", "Ru bonded to 9 Ru, 1.2 Å deep: 279.49", "Ru bonded to 12 Ru, 3.2 Å deep: 280.20"], "structure": {"about": "In Å, with z along the outward normal. The atoms with lines are numbered, and the rest of the species and the slab's nearest atoms follow.", "cell_ang": [[10.788, 0.0, 0.0], [-5.394, 9.343, 0.0], [0.0, 0.0, 23.0]], "atoms": ["Si1 0.00 0.00 0.00", "N2 1.39 0.95 -0.44", "C3 -1.50 1.08 0.21", "C4 -0.35 -1.28 -1.35", "C5 2.68 0.28 -0.50", "C6 3.58 0.47 0.72", "C7 2.27 3.20 -1.14", "Ru8 2.25 3.37 -4.09", "C 0.31 -0.98 1.57", "H 0.50 -0.33 2.42", "H 1.16 -1.65 1.46", "H -0.56 -1.60 1.81", "H -1.43 1.74 1.08", "H -1.68 1.70 -0.68", "H -2.38 0.45 0.35", "H 0.56 -1.81 -1.63", "H -0.79 -0.65 -2.17", "H -1.11 -2.00 -1.05", "C 1.43 2.38 -0.17", "H 2.29 4.25 -0.86", "H 3.30 2.84 -1.23", "H 1.76 3.13 -2.13", "H 1.82 2.59 0.85", "H 0.41 2.77 -0.19", "H 2.50 -0.79 -0.66", "H 3.23 0.61 -1.40", "H 3.88 1.51 0.84", "H 3.08 0.15 1.63", "H 4.49 -0.12 0.60", "Ru -0.45 -1.30 -4.07", "O 2.25 -2.85 -2.87", "O -0.46 1.82 -2.89", "O 4.95 1.82 -2.87", "Ru 2.25 1.78 -6.10", "Ru 0.87 4.17 -6.10", "Ru 3.62 4.16 -6.10", "Ru 3.53 0.98 -4.02", "Ru 0.99 0.99 -4.01", "Ru 3.68 5.66 -4.01", "Ru -0.46 3.47 -4.02", "Ru 0.82 5.67 -4.01", "Ru 4.95 3.46 -4.02", "Ru -1.89 1.01 -4.03", "O 2.26 6.48 -2.87", "Ru 2.26 -1.21 -4.03", "Ru 6.22 5.66 -4.02", "Ru -3.16 -1.21 -4.02"]}, "run_times": ["the ground state of a slab in VASP, in PBEsol and then RPBE and then r²SCAN (96 atoms): 1,380 s on 16 vCPUs (AMD EPYC).", "a core hole of a slab in VASP, in PBEsol and then RPBE and then r²SCAN, 8 runs (96 atoms): 1,342 to 2,495 s each on 16 vCPUs (AMD EPYC, Intel Xeon)."]}